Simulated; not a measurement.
{"formula": "HfCuAuAl", "space_group": "F-43m", "property": "relaxed structure and formation energy", "method": {"name": "r²SCAN", "program": "our DFT code", "known_error": "On alloys and other crystals with few anions or none in our tests, it missed measured formation enthalpies by 0.05 eV per atom and volumes by 1.5% on average. Its competing phases and elements may have used any of our builds. Put on one zero, their energies agreed within 0.13 meV per atom in nine of ten, but about one magnetic run in fifty ended in another state."}, "notes": ["A learned potential took the relaxation's first steps, and DFT finished it. No distortion of lower symmetry was looked for, except any that an order of spins or orbitals brings, so the crystal may be unstable against one.", "The values with spin–orbit coupling rest on a further run, with no atom moved. All the others leave it out. In our tests on six compounds, our DFT code and VASP differed by 0.01 eV per atom on average in the coupling's effect on the formation energy.", "The hull is built from a list of measured and predicted phases of these elements, in the same method. Most of those were relaxed by a learned potential and then loosely by DFT, which in a few left the potential's cell as it was.", "In our tests the cohesive energies of 22 transition metals missed by 0.4 eV per atom on average, and a compound carries its elements' errors in proportion.", "The states at the Fermi level are averaged over about 0.1 eV.", "The formation energy is relative to hcp Hf, fcc Cu, fcc Au and fcc Al.", "Our list of phases has no other structure of this formula, so none was compared."], "structure": {"cell": {"a": 6.392}, "sites": [["Hf", "4a", 0, 0, 0], ["Cu", "4c", 0.25, 0.25, 0.25], ["Au", "4d", 0.75, 0.75, 0.75], ["Al", "4b", 0.5, 0.5, 0.5]], "relaxed_in": "r²SCAN", "before_relaxation": {"source": "a calculated one from the Open Quantum Materials Database", "space_group": "F-43m", "cell": {"a": 6.434}, "sites": [["Hf", "4a", 0, 0, 0], ["Cu", "4c", 0.25, 0.25, 0.25], ["Au", "4d", 0.75, 0.75, 0.75], ["Al", "4b", 0.5, 0.5, 0.5]]}}, "values": {"formation_energy_eV_per_atom": -0.417, "energy_above_hull_meV_per_atom": 76, "cohesive_energy_eV_per_atom": 4.73, "band_gap_eV": 0.0, "states_at_fermi_level_per_eV_per_atom": 0.28, "unenhanced_sommerfeld_coefficient_mJ_per_K2_per_mol_of_atoms": 0.67, "density_g_per_cm3": 11.85, "volume_Å3_per_atom": 16.32, "magnetic_order": "none", "formation_energy_with_spin_orbit_eV_per_atom": -0.439, "band_gap_with_spin_orbit_eV": 0.0, "states_at_fermi_level_with_spin_orbit_per_eV_per_atom": 0.29, "dimensions_of_bonding": 3, "is_polar": false, "nearest_neighbours_Å": {"Cu–Al": 2.77, "Hf–Au": 2.77, "Hf–Cu": 2.77}, "neighbours": {"Hf": "4 Cu at 2.77 Å, 4 Au at 2.77 Å and 6 Al at 3.20 Å", "Cu": "4 Al at 2.77 Å, 4 Hf at 2.77 Å and 6 Au at 3.20 Å", "Au": "4 Hf at 2.77 Å, 4 Al at 2.77 Å and 6 Cu at 3.20 Å", "Al": "4 Cu at 2.77 Å, 4 Au at 2.77 Å and 6 Hf at 3.20 Å"}, "lowest_mixture_of_other_formulas": [{"formula": "HfAuAl", "space_group": "P-62m", "share_of_atoms": 0.42, "formation_energy_eV_per_atom": -0.626, "structure_is_from": "our own calculations"}, {"formula": "Hf6Cu16Al7", "space_group": "Fm-3m", "share_of_atoms": 0.266, "formation_energy_eV_per_atom": -0.364, "structure_is_by_analogy": true}, {"formula": "HfAu2", "space_group": "I4/mmm", "share_of_atoms": 0.165, "formation_energy_eV_per_atom": -0.596, "structure_is_from": "the Materials Project"}, {"formula": "Cu9Al4", "space_group": "P-43m", "share_of_atoms": 0.149, "formation_energy_eV_per_atom": -0.23, "structure_is_from": "the Materials Project"}], "energy_above_that_mixture_meV_per_atom": 76}, "notes_on_the_results": {"notes": ["No lower state came from starting with parallel spins."]}, "run_times": {"relaxation_and_ground_state": ["The learned potential PET-MAD, first guess at the structure, which DFT may not use (4 atoms): 11 s on 4 vCPUs (Intel Xeon).", "Our DFT code, r²SCAN single point, 4 runs (4 atoms): from 3 s (8×8×8 k-mesh, light settings) to 8 s (5×5×5 k-mesh, spin-polarised) on 4 vCPUs, summing to 21 s.", "Our DFT code, r²SCAN relaxation, 2 runs (4 atoms): 8 s (8×8×8 k-mesh, 4 steps) and 17 s (15×15×15 k-mesh, 3 steps) on 4 vCPUs (Intel Xeon).", "Our DFT code, r²SCAN single point with band energies (4 atoms, 9×9×9 k-mesh, bands at 132 k-points): 16 s on 4 vCPUs (Intel Xeon).", "Our DFT code, r²SCAN single point with density of states (4 atoms, 13×13×13 k-mesh): 12 s on 4 vCPUs (AMD EPYC).", "Our DFT code, r²SCAN+SOC single point with density of states (4 atoms, 13×13×13 k-mesh): 20 s on 16 vCPUs (Intel Xeon).", "Together these used 11 vCPU-minutes."]}}